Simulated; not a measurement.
{"series": "IrF6* + H* → IrF5* + HF*, on the clean faces of conductors", "what_changes": "the face", "about": "These values are gathered from the members' own records, and the series may have further members that aren't given here. A pair of members is compared in the methods that have both. The methods disagree on it if two put it in opposite orders, each by more than any stated margin, and it's otherwise too close to tell if one is within that margin. Signs are counted likewise. A percentage is null where the mean size is within the margin. Agreement between methods doesn't show that they're right.", "quantities": [{"quantity": "the reaction's energy, in eV", "methods_and_checks": ["Plane-wave PAW DFT. rev-vdW-DF2 made the structures and vibrations, from starts that learned potentials proposed, and r²SCAN+rVV10, optB88-vdW and RPBE are single points on those structures. optB88-vdW is close kin to rev-vdW-DF2, so their agreement shows little, and RPBE has no dispersion, so it binds large fragments too weakly. A star marks what is adsorbed. Each fragment is alone in its cell on a clean face, where a film that grows is crowded and rough. Energies are electronic, with no zero-point energy unless they say so. Against 9 binding energies of H, O and small molecules on Ru, Rh and Ir, derived from measurements, the mean absolute error was 0.33 eV (29% of the mean size) in rev-vdW-DF2, 0.49 (43%) in r²SCAN+rVV10, 0.33 (29%) in optB88-vdW and 0.29 (25%) in RPBE. In rev-vdW-DF2, all of them were too strong. RPBE's error is mostly that of NH₃ and two alkanes, which it binds too weakly or not at all. In rev-vdW-DF2, 7 differences between them of over 0.2 eV (0.61 on average) were 25% off, and 100% had the right sign. So rev-vdW-DF2 missed our pass mark (0.2 eV and 25%, with differences under 50% off and 85% right in sign). Trends between faces are barely tested. No measured case had a halogen, a precursor or a large ligand, or was on Mo or a compound. In all 26 whole reactions that were checked against tabulated enthalpies (of metal halides, carbonyls and RuO₄), all four methods put the way from the gaseous precursor to the film too far uphill, by a mean 1.6 to 1.9 eV a molecule (47% to 57% of the mean size). Their spread doesn't show this error, and how it's shared among the steps is unknown."], "members": [{"member": "Ir(100)", "rev-vdW-DF2": -0.97, "r²SCAN+rVV10": -0.94, "optB88-vdW": -0.88, "RPBE": -1.08}, {"member": "Ir(111)", "note": "IrF6* is taken as it lands from the gas, with no full bond from its Ir to the slab. A form with one may be much lower, and may be the one in which it lands on another face.", "rev-vdW-DF2": -0.64, "r²SCAN+rVV10": -0.58, "optB88-vdW": -0.56, "RPBE": -0.44}, {"member": "Ir(211)", "rev-vdW-DF2": -0.71, "r²SCAN+rVV10": -0.79, "optB88-vdW": -0.68, "RPBE": -0.37}, {"member": "IrAl(110)", "note": "IrF6* is taken as it lands from the gas, with no full bond from its Ir to the slab. A form with one may be much lower, and may be the one in which it lands on another face. IrF6* moves an atom of the slab by 1.48 Å, so it doesn't simply lie on the face as that was cut.", "rev-vdW-DF2": -1.11, "r²SCAN+rVV10": -0.84, "optB88-vdW": -0.98, "RPBE": -1.38}, {"member": "IrSi(011)", "note": "IrF6* is taken as it lands from the gas, with no full bond from its Ir to the slab. A form with one may be much lower, and may be the one in which it lands on another face.", "rev-vdW-DF2": -1.0, "r²SCAN+rVV10": -0.94, "optB88-vdW": -0.95, "RPBE": -0.75}], "agreement": {"margin": 0.05, "all methods but RPBE": {"on_each_member's_sign": {"agree": 5, "disagree": 0}, "on_each_pair's_order": {"agree": 6, "disagree": 2, "too_close_to_tell": 2}}, "all methods": {"on_each_member's_sign": {"agree": 5, "disagree": 0}, "on_each_pair's_order": {"agree": 5, "disagree": 4, "too_close_to_tell": 1}}, "r²SCAN+rVV10 against rev-vdW-DF2": {"on_each_member's_sign": {"agree": 5, "disagree": 0}, "on_each_pair's_order": {"agree": 6, "disagree": 2, "too_close_to_tell": 2}, "mean_difference": 0.068, "mean_absolute_difference_as_percent_of_the_mean_size": 11.3, "mean_absolute_difference_in_changes_between_members_as_percent_of_their_mean_size": 59.3}, "optB88-vdW against rev-vdW-DF2": {"on_each_member's_sign": {"agree": 5, "disagree": 0}, "on_each_pair's_order": {"agree": 8, "disagree": 0, "too_close_to_tell": 2}, "mean_difference": 0.076, "mean_absolute_difference_as_percent_of_the_mean_size": 8.6, "mean_absolute_difference_in_changes_between_members_as_percent_of_their_mean_size": 19.5}, "RPBE against rev-vdW-DF2": {"on_each_member's_sign": {"agree": 5, "disagree": 0}, "on_each_pair's_order": {"agree": 8, "disagree": 1, "too_close_to_tell": 1}, "mean_difference": 0.082, "mean_absolute_difference_as_percent_of_the_mean_size": 26.4, "mean_absolute_difference_in_changes_between_members_as_percent_of_their_mean_size": 128.5}}}, {"quantity": "the barrier, as the rise from the reactants to the highest of them, the top and the products, in eV", "methods_and_checks": ["Plane-wave PAW DFT. rev-vdW-DF2 made the structures and vibrations, from starts that learned potentials proposed, and r²SCAN+rVV10, optB88-vdW and RPBE are single points on those structures. optB88-vdW is close kin to rev-vdW-DF2, so their agreement shows little, and RPBE has no dispersion, so it binds large fragments too weakly. A star marks what is adsorbed. Each fragment is alone in its cell on a clean face, where a film that grows is crowded and rough. Energies are electronic, with no zero-point energy unless they say so. Against 15 barriers of small molecules on Ru, Rh, Ir and NiAl, derived from measurements (three are those of functionals that match molecular beams, one of them RPBE), the mean absolute error was 0.41 eV (46% of the mean size) in rev-vdW-DF2, 0.50 (55%) in r²SCAN+rVV10, 0.35 (39%) in optB88-vdW and 0.16 (18%) in RPBE. On average rev-vdW-DF2 put the 7 from the gas 0.56 eV (77%) too low, the 5 splittings on the surface 0.29 eV (31%) too low and the 3 recombinations 0.28 eV (22%) too high. In rev-vdW-DF2, 29 differences between them of over 0.2 eV (0.87 on average) were 58% off, and 86% had the right sign. So rev-vdW-DF2 missed our pass mark (0.2 eV and 25%, with differences under 50% off and 85% right in sign). RPBE met it. Trends between faces are barely tested. No measured case had a halogen, a precursor or a large ligand, or was on Mo or a silicide. In all 26 whole reactions that were checked against tabulated enthalpies (of metal halides, carbonyls and RuO₄), all four methods put the way from the gaseous precursor to the film too far uphill, by a mean 1.6 to 1.9 eV a molecule (47% to 57% of the mean size). Their spread doesn't show this error, and how it's shared among the steps is unknown."], "members": [{"member": "Ir(111)", "note": "IrF6* is taken as it lands from the gas, with no full bond from its Ir to the slab. A form with one may be much lower, and may be the one in which it lands on another face. ", "r²SCAN+rVV10": 1.02, "optB88-vdW": 0.95, "RPBE": 1.21}, {"member": "Ir(211)", "note": "On the lowest proposed path DFT couldn't converge this step's saddle, so the barrier is only an estimate, which may be too high or too low.", "r²SCAN+rVV10": 1.19, "optB88-vdW": 1.09, "RPBE": 1.34}]}]}